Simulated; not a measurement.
{"formula": "HfMoAs", "space_group": "P-62m", "property": "electron–phonon coupling and superconductivity", "method": {"name": "Harmonic phonons and their coupling to the electrons by linear response in r²SCAN, without spin–orbit coupling, and then the isotropic Eliashberg equations, with an assumed μ* of 0.13, the conventional value (arXiv:cond-mat/9604124), which we take at the phonons' root mean square energy", "program": "dft", "known_error": "In our tests on 39 superconductors it gave 0.3 to 5.5 times the measured transition temperature, and typically 1.3 times, on 20 its λ was typically 1.5 times the value inferred from experiment, and a few metals that hardly superconduct, or don't, got transitions of up to 12 K."}, "notes": ["The mesh of phonons stands for a supercell 14 Å wide. The electrons' smearing of 0.4 eV, with which the phonons were calculated, can hide a weak charge-density wave. For the sums over the Fermi surface, the phonons and their coupling were interpolated onto a much denser mesh.", "A transition temperature of zero means that none was found down to 0.1 K.", "Our own script gets the gap at 0 K, which is Δ and not 2Δ, from the isotropic transition by Mitrović's fit, the coherence length from that gap, and the penetration depth from λ and the plasma energy, as means over directions for a crystal without defects."], "caution": "Some of these results are doubtful; see the notes after them.", "values": {"electron_phonon_coupling_lambda": 0.36, "lambda_by_the_element_that_moves": {"Hf": 0.16, "Mo": 0.11, "As": 0.09}, "three_lowest_branches_share_of_lambda_percent": 17, "most_strongly_coupled_share_of_the_zone_that_gives_half_of_lambda_percent": 23, "superconducting_temperature_K": 0.11, "superconducting_temperature_at_other_mu_star_K": {"0.10": 0.35, "0.16": 0}, "superconducting_temperature_anisotropic_K": 0.21, "superconducting_temperature_by_mcmillans_formula_K": 0.13, "superconducting_temperature_by_allen_and_dynes_formula_K": 0.13, "superconducting_gap_meV": 0.017, "london_penetration_depth_nm": 95, "coherence_length_nm": 2900, "sommerfeld_coefficient_with_phonon_enhancement_mJ_per_K2_per_mol_of_formula_units": 3.6, "states_of_both_spins_at_fermi_level_per_eV_per_atom": 0.38, "plasma_energy_eV": 2.4, "root_mean_square_fermi_speed_1e6_m_per_s": 0.32, "coupling_weighted_logarithmic_mean_phonon_energy_meV": 17, "coupling_weighted_root_mean_square_phonon_energy_meV": 20, "lambda_times_mean_square_phonon_energy_meV2": 140, "phonon_energy_below_which_half_of_lambda_lies_meV": 19, "highest_phonon_energy_meV": 42}, "structure": {"cell": {"a": 7.087, "c": 3.476}, "sites": [["Hf", "3f", 0.4, 0, 0], ["Mo", "3g", 0.7439, 0, 0.5], ["As", "1a", 0, 0, 0], ["As", "2d", "1/3", "2/3", 0.5]], "relaxed_in": "r²SCAN", "starting_structure": "a calculated one from the Alexandria database"}, "ground_state": {"method": "r²SCAN", "program": "dft", "energy_above_hull_meV_per_atom": 27, "magnetic_order": "none"}, "notes_on_the_results": {"notes": ["The anisotropic transition temperature is from equations that let the gap vary over the Fermi surface, and follow the density of states away from the Fermi level. At a quarter of that temperature, the middle 90% of the states at the Fermi level have gaps of 0.016 to 0.042 meV, a spread of 95% of their mean. With a transition under 1 K, that spread is unsure, and isn't among the values.", "With an eighth of the points on the mesh for the Fermi surface, λ comes out within 1%, and the transition within 0.1 K. The full mesh's density of states is within 3% of the converged one. The phonons' own mesh wasn't refined."]}, "run_times": {"this_property": ["r²SCAN single point, 2 runs (9 atoms): 11 s (112 k-points) and 32 s (686 k-points) on 4 vCPUs (Intel Xeon).", "r²SCAN relaxation (9 atoms, 297 k-points, 3 steps): 22 s on 4 vCPUs (Intel Xeon).", "r²SCAN DFPT electron–phonon coupling with its ground state, Boltzmann resistivity and Eliashberg equations (9 atoms, 128 k-points, 16-point q-mesh, 3,456-point fine k- and q-mesh): 8.5 min on 60 vCPUs (Intel Xeon).", "Together these used 8.6 vCPU-hours."]}}